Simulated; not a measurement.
{"formula": "FeTa2S6", "space_group": "C2/m", "property": "magnetic moments under pressure", "method": {"name": "r²SCAN+rVV10, from cells of slightly less and more volume with the shape and atoms relaxed, at 0 K", "program": "dft", "known_error": "In our tests of r²SCAN on three strongly magnetic metals, the net moment's fall with pressure was within 12% of the measured one in two of them, but three times too small in YFe₂, and in 29 crystals whose d ln m/d ln V was 1 or more, another meta-GGA found no magnetic order in half, and typically differed by a factor of two in the rest."}, "notes": ["Its molecules, chains or layers are only weakly bound to one another, so the modulus, and any slope per GPa, is rough.", "The values leave out spin–orbit coupling.", "The remaining notes are on the crystal's structure and ground state.", "Without a U, r²SCAN+rVV10 can turn an insulating sulfide or selenide with moments into a metal, as r²SCAN did GaV₄S₈ in our tests, though most such metals had no gap in HSE06 either.", "r²SCAN+rVV10 can give a metal moments that are too large, or that the real one lacks, and can choose the wrong order."], "caution": "Some of these results are doubtful; see the notes after them.", "structure": {"cell": {"a": 12.09, "b": 3.286, "c": 9.897, "beta": 118.33}, "sites": [["Fe", "2a", 0, 0, 0], ["Ta", "4i", 0.3232, 0, 0.7127], ["S", "4i", 0.0055, 0, 0.2309], ["S", "4i", 0.2106, 0, 0.122], ["S", "4i", 0.3361, 0, 0.4581]], "relaxed_in": "r²SCAN+rVV10", "starting_structure": "a calculated one from the Alexandria database"}, "values": {"log_moment_slope_with_log_volume": 0.16, "hydrostatic_bulk_modulus_GPa": 33.3}, "ground_state": {"method": "r²SCAN+rVV10", "program": "dft", "energy_above_hull_meV_per_atom": 53, "magnetic_order": "antiferromagnetic", "kind_of_order_is_decided_in_this_method": false}, "notes_on_the_results": {"notes": ["With 2% less and more volume (steps of 0.02 in ln V), and the shape and atoms relaxed, in the same magnetic order, the pressure changes by +0.74 and −0.59 GPa, which is a bulk modulus of 33.3 GPa. Each 1% of volume changes a by 0.76%, b by 0.10% and c by 0.42%, and the angles too.", "The integral of the spin density's size, which is 0.34 μB per atom, changes by −0.35% when squeezed and by +0.29% when stretched, so d ln m/d ln V is 0.16.", "Its elastic constants didn't settle whether the structure is mechanically stable, and these results are for it with its symmetry kept.", "The remaining notes are on the crystal's structure and ground state.", "The magnetic order is undecided, since the lowest states are too close to rank with confidence."]}, "run_times": {"this_property": ["r²SCAN+rVV10 relaxation in a fixed cell, 9 runs (18 atoms, 270 k-points, spin-polarised): from 37 s (5 steps) to 1.7 min (4 steps) on 16 vCPUs, summing to 9.2 min."]}}